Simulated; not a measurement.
{"formula": "YPdGe3", "space_group": "P2/m", "property": "orbital make-up of the electronic states", "method": {"name": "r²SCAN, with Löwdin's projections of the states", "program": "our DFT code", "known_error": "In our tests on 61 crystals, our DFT code and VASP agreed within 0.05 eV on a centre and 1 point on a share nine times in ten, but another choice of orbitals often changes a share by 10 to 60% of itself, and typically moves a centre by 0.1 eV, or by 0.3 for an early metal's d and 0.7 for a metal's p."}, "notes": ["Our DFT code projects the states on free atoms' orbitals, made orthogonal by Löwdin's method, and our own script averages over energy, so counts and shares are approximate.", "A shell's centre is the mean energy of the middle 80% of its filled states, over all its element's atoms, and its marks are the means around their 10% and 90% points. Its count includes its share of the bonds, so a formally empty shell has one too.", "Energies are from the Fermi level, and states are counted down to −12 eV, or −17 for Y 4d, Ge 4s and Ge 4p. A shell may have gaps between its marks, so its centre is a mean and needn't be a level. Weight in a distant band can pull a mark far out, and the centre too.", "Densities of states are of both spins, and are converged to about 5%, except beside narrow peaks and in dips. Those at the Fermi level are averaged over about 0.1 eV, so beside a steep edge they take in its tail.", "The rest of the states lies in shells that aren't named, such as most elements' outer s, or in no orbital, as between the atoms. Most metals' empty p shells aren't projected on, so their neighbours' counts and shares take in part of that weight.", "The d shell of Y is wide enough to take in part of the neighbours' states, so its weight in the filled states and at the Fermi level can be too high."], "structure": {"cell": {"a": 4.28, "b": 4.107, "c": 11.316, "beta": 100.7}, "sites": [["Y", "2m", 0.1722, 0, 0.3388], ["Pd", "2n", 0.355, 0.5, 0.7733], ["Ge", "2m", 0.4752, 0, 0.107], ["Ge", "2n", 0.0707, 0.5, 0.1107], ["Ge", "2n", 0.2789, 0.5, 0.5568]], "relaxed_in": "r²SCAN", "starting_structure": "a calculated one from the Alexandria database"}, "values": {"filled_shells": {"Y 4d": {"electrons_per_atom": 2.1, "centre_eV": -2.62, "lower_mark_eV": -8.1, "upper_mark_eV": -0.4}, "Pd 4d": {"electrons_per_atom": 9.2, "centre_eV": -4.19, "lower_mark_eV": -5.8, "upper_mark_eV": -2.3}, "Ge 4s": {"electrons_per_atom": 1.4, "centre_eV": -9.01, "lower_mark_eV": -11.6, "upper_mark_eV": -3.4}, "Ge 4p": {"electrons_per_atom": 2.8, "centre_eV": -3.61, "lower_mark_eV": -8.2, "upper_mark_eV": -1.0}}, "states_at_the_fermi_level_per_eV_per_atom": 0.26, "mean_states_per_eV_per_atom_in_ranges_from_the_fermi_level": {"−1.5 to 0 eV": 0.4, "−0.3 to 0 eV": 0.27, "0 to 0.3 eV": 0.28, "0 to 1.5 eV": 0.26}, "shares_at_the_fermi_level_percent": {"Ge 4p": 42, "Y 4d": 34, "Pd 4d": 11, "Ge 4s": 8, "the rest": 5}, "states_at_the_fermi_level_per_eV_per_atom_of_its_element": {"Y 4d": 0.44, "Pd 4d": 0.14, "Ge 4s": 0.035, "Ge 4p": 0.18}}, "ground_state": {"method": "r²SCAN", "program": "our DFT code", "energy_above_hull_meV_per_atom": 46, "magnetic_order": "none"}, "notes_on_the_results": {"notes": ["Within 1.5 eV of the Fermi level the density of states, per eV and atom and averaged over about 0.1 eV, is highest (0.58) at −1.30 eV. Within 1.5 eV of the Fermi level it is lowest (0.17) at +0.95 eV."]}, "run_times": {"this_property": ["Our DFT code, r²SCAN single point with density of states (10 atoms, 324 k-points, 1,536-point k-mesh for the density of states): 34 s on 16 vCPUs (AMD EPYC)."]}}